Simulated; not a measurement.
{"formula": "Cs2RbBiCl6", "space_group": "P2_1/c", "property": "electric field gradients and quadrupole couplings", "method": {"name": "r²SCAN+rVV10", "program": "dft", "known_error": "In our tests on 74 crystals, 83 quadrupole couplings of various elements lay typically 10% from the measured ones, and within 25% four times in five, though small ones can be far off."}, "notes": ["The gradients are for atoms at rest. Vzz is the tensor's principal value of largest size. A coupling is the size of eQVzz/h, for the isotope's tabulated quadrupole moment Q (Stone, IAEA, INDC(NDS)-0833, 2021, and for Bi arXiv:2503.19488). A site's number counts its element's sites in the structure's order. The gradients are calculated with harder PAW data than usual, which can change the gradients at elements other than Bi by about a tenth.", "Spin–orbit coupling is left out, which can move the gradients at and beside Bi. In our tests it moved some heavy elements' by next to nothing, and Bi's in Bi₂Se₃ by over half.", "The remaining notes are on the crystal's structure and ground state.", "Without spin–orbit coupling, the gap in r²SCAN+rVV10 of a compound of Pb, Bi or Po can be far wider than the real one, as it is in PbTe and Bi₂Te₃.", "With spin–orbit coupling a gap in r²SCAN+rVV10 is usually too narrow, so it needn't be nearer the real one than the gap without."], "caution": "Some of these results are doubtful; see the notes after them.", "values": {"sites": {"Cs": {"Vzz_1e21_V_per_m2": -3.01, "asymmetry": 0.42, "isotope": "133Cs", "quadrupole_coupling_size_MHz": 0.25, "highest_NQR_line_MHz": 0.053}, "Rb": {"Vzz_1e21_V_per_m2": 1.43, "asymmetry": 0.47, "isotope": "87Rb", "quadrupole_coupling_size_MHz": 4.63, "highest_NQR_line_MHz": 2.4}, "Bi": {"Vzz_1e21_V_per_m2": 1.88, "asymmetry": 0.83, "Vzz_axis": "at 75° to its shortest bond (to Cl)", "isotope": "209Bi", "quadrupole_coupling_size_MHz": 19.2, "highest_NQR_line_MHz": 3.01}, "Cl1": {"Vzz_1e21_V_per_m2": 8.62, "asymmetry": 0.11, "isotope": "35Cl", "quadrupole_coupling_size_MHz": 17.0, "highest_NQR_line_MHz": 8.53}, "Cl2": {"Vzz_1e21_V_per_m2": 8.62, "asymmetry": 0.11, "isotope": "35Cl", "quadrupole_coupling_size_MHz": 17.0, "highest_NQR_line_MHz": 8.53}, "Cl3": {"Vzz_1e21_V_per_m2": 8.91, "asymmetry": 0.17, "isotope": "35Cl", "quadrupole_coupling_size_MHz": 17.6, "highest_NQR_line_MHz": 8.85}}}, "structure": {"cell": {"a": 7.621, "b": 8.342, "c": 13.735, "beta": 124.2}, "sites": [["Cs", "4e", 0.2802, 0.0752, 0.7519], ["Rb", "2a", 0, 0, 0], ["Bi", "2d", 0.5, 0, 0.5], ["Cl", "4e", 0.1834, 0.0229, 0.2689], ["Cl", "4e", 0.2431, 0.671, 0.0399], ["Cl", "4e", 0.3791, 0.219, 0.0459]], "relaxed_in": "r²SCAN+rVV10", "starting_structure": "a calculated one from the Alexandria database"}, "ground_state": {"method": "r²SCAN+rVV10", "program": "dft", "energy_above_hull_meV_per_atom": 21, "magnetic_order": "none"}, "notes_on_the_results": {"notes": ["By Löwdin's projections, Bi's p orbital along the axis of Vzz holds 0.60 electrons, and the two across it 0.60 each on average. These counts move charge from anions to cations, so they compare only between sites with like neighbours, and to about 0.03 electron. In our tests an imbalance of under 0.2 electron followed the gradient poorly.", "Where the asymmetry is near 1, Vzz's sign and axis say little.", "The remaining notes are on the crystal's structure and ground state.", "Learned potentials relaxed some other structures of this formula and put them higher, and DFT didn't calculate them, so one may still be lower."]}, "run_times": {"this_property": ["r²SCAN+rVV10 single point with electric field gradients (20 atoms, 60 k-points, 800 eV cutoff): 2.3 min on 16 vCPUs (Intel Xeon).", "r²SCAN+rVV10 single point (20 atoms, 60 k-points): 29 s on 16 vCPUs (Intel Xeon).", "Together these used 44 vCPU-minutes."]}}